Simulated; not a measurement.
{"property": "formation energy and charge levels of a defect in a 2D semiconductor or insulator", "host": "monolayer MoSSe (Janus 2H)", "formula": "MoSSe", "defect": "an interstitial of Cu inside the layer", "symbol": "Cu_i", "series": ["Interstitials in monolayer MoSSe, with what is put in changing", "Monolayers with Cu as an interstitial, with the host changing"], "method": "Plane-wave PAW DFT, on a free-standing monolayer that repeats only in its plane, with no symmetry and no vibrations. r²SCAN+rVV10 made 11 rough relaxations in a cell of 48 sites at one k-point, from different sites, and from the lowest neutral shapes among 120 relaxations in a learned potential. The search had no starts from the learned potential PET-MAD. In 3,051 other cases its starts gave a neutral form over 0.1 eV (4% of a typical gap) below the other first starts' in 1.0%, and such a form of another defect in 2.4%. That test covered only neutral states.", "no_result": "No interstitial was found, since from every start the neutral atom came out of the layer or displaced another. In the lowest of their ends: One Cu lies 1.17 Å beyond the sheet's outer plane of atoms, in line with a site of Mo along the normal, with 3 S at 2.23 Å and 1 Mo at 2.70 Å.", "run_times": ["r²SCAN+rVV10 single point (48 atoms): 18 s on 4 vCPUs (AMD EPYC).", "r²SCAN+rVV10 rough relaxations of the search, up to eight in turn, in the DFT code, 2 runs (49 atoms): 197 to 2,701 s each on 4 vCPUs (AMD EPYC 9755).", "relaxations with a learned potential, and not DFT (49 atoms): 3 s on one shared H100."]}